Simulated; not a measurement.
{"formula": "Nb3CrFe8", "space_group": "R3m", "property": "plasma frequency and Fermi velocity", "method": {"name": "r²SCAN", "program": "The DFT code and BoltzTraP2 26.3.1", "known_error": "In our tests on 28 metals, its plasma frequencies missed the measured ones by 13% in the median and were mostly too high, most of all in the magnets Fe and FeSn, at 1.7 and 2.6 times the measured."}, "notes": ["BoltzTraP2 interpolated the bands from 144 irreducible k-points. The sums over the Fermi surface are at 300 K, without spin–orbit coupling. The plasma frequency is Drude's, unscreened. All electrons are taken to have one mean free path λ, which isn't calculated. Correlations that make electrons heavier are left out.", "These are the figures of the magnetic order that is given, and can change much with that order.", "The remaining notes are on the crystal's structure and ground state.", "r²SCAN puts the magnetic metals Cr, Fe and Co too low in energy beside many of their compounds, so one that has been made can seem unstable, most of all where that element is among its competing phases.", "r²SCAN can give a metal moments that are too large, or that the real one lacks, and can choose the wrong order."], "structure": {"cell": {"a": 4.841, "c": 23.768}, "sites": [["Nb", "3a", 0, 0, 0], ["Nb", "3a", 0, 0, 0.1283], ["Nb", "3a", 0, 0, 0.509], ["Cr", "3a", 0, 0, 0.6294], ["Fe", "3a", 0, 0, 0.3162], ["Fe", "3a", 0, 0, 0.8159], ["Fe", "9b", 0.1668, 0.8332, 0.3994], ["Fe", "9b", 0.1671, 0.8329, 0.8996]], "relaxed_in": "r²SCAN", "starting_structure": "a calculated one from the Alexandria database"}, "values": {"plasma_frequency_eV": 2.56, "rms_fermi_velocity_1e5_m_per_s": 2.34, "resistivity_times_mean_free_path_1e-16_ohm_m2": 19.4, "lowest_plasma_frequency_eV": 2.3, "highest_plasma_frequency_eV": 2.68, "resistivity_times_mean_free_path_along_best_axis_1e-16_ohm_m2": 17.3, "resistivity_times_mean_free_path_along_worst_axis_1e-16_ohm_m2": 25.9, "spin_polarisation_of_current_percent": -32}, "ground_state": {"method": "r²SCAN", "program": "dft", "energy_above_hull_meV_per_atom": 41, "magnetic_order": "ferrimagnetic"}, "notes_on_the_results": {"notes": ["The plasma frequency is 2.68 eV in the ab plane and 2.30 along c, with a root mean square of 2.56.", "The resistivity times λ is 17.3 × 10⁻¹⁶ Ω m² in the ab plane and 25.9 along c, with a harmonic mean of 19.4.", "The mean plasma frequency is 1.50 eV for the majority spin and 2.08 eV for the minority spin, which add in squares. In these sums the two spins have 0.36 and 0.26 states per eV and atom, with root-mean-square velocities of 1.79 and 2.95 × 10⁵ m/s. With one relaxation time, the current's spin polarisation is 32%, in favour of the minority spin."]}, "run_times": {"this_property": ["r²SCAN single point with band energies, 3 runs (12 atoms, 784 k-points, spin-polarised): from 28 s (bands at 58 k-points) to 83 s (bands at 320 k-points) on 16 vCPUs (AMD EPYC), summing to 2.7 min.", "BoltzTraP2, band interpolation and Boltzmann transport, 2 runs (12 atoms, 17 bands): 5 s (58 irreducible k-points) and 6 s (144 irreducible k-points) on 4 vCPUs (AMD EPYC).", "Together these used 44 vCPU-minutes."]}}